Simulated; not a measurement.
{"what": "Modifying a surface, as before an etch: H replaced by I, on diamond(111), with one H on each top C atom", "coverage": "1 exchange in the cell, which is 1.1 per nm², or 1/16 for each (1×1) cell of the unreconstructed face", "series": "The coverage changes, through 1, 4, 8 and 12 in the cell.", "method": "Plane-wave PAW DFT in our DFT code, with a smooth cutoff centred on 570 eV, a Γ-centred 3×3 mesh, a dipole correction, and Gaussian smearing of 0.02 eV, extrapolated to zero. Slabs and gases were relaxed in r²SCAN+rVV10. RPBE, rev-vdW-DF2 and HSE06 are single points on the r²SCAN+rVV10 structures and lattice, and of those only rev-vdW-DF2 has dispersion. The cell keeps the untreated lattice, so a modified layer can be strained. Energies have no zero-point, thermal or spin–orbit terms, and none is a barrier. Each slab's energy had a search for lower electronic states, spin-polarised ones included (a lighter one in HSE06). Each gas is the lowest of a few shapes, in each functional's own lowest spin, which needn't be the measured ground state.", "starting_surface": "C₉₆H₃₂, over 87.7 Å². The slab was cut from the bulk crystal, with 3 bilayers and an H-capped back. The lowest bilayer and its H are held.", "search": "Basin hopping with short anneals, on the learned potentials PET-MAD-XS and PET-MAD-S (1.6), which have no spin, tried 4,464 structures, with the added atoms on the surface, in its bonds and beneath it. The lowest structures with other added elements were also tried here, first on a learned potential. The surface's own atoms could move, but none was added or lost beyond the exchange, which fixes only the net composition. A structure didn't count if a molecule had come off (but for a hydride that hydrogen bonds hold), if two like added atoms had bonded, if one lay among the held atoms, or if it stood over 6 Å above the starting top. DFT calculated 1 of them and relaxed 1, with PET-MAD-S choosing the optimiser's steps. The lowest in this cell needn't be the real surface's form, nor one that it can reach.", "known_errors": "This kind's check against measurements passed for structures, and missed for energies and levels. In r²SCAN+rVV10, 25 bond lengths of adatoms on metals, Si and Ge were off by a mean 1.3% (0.03 Å), and the commonest site was right in all 30 layers, though for I on Ni(100) the lowest structure was a rebuilt one, and not the measured overlayer. It overbound H, O, Cl and I on metals by a mean 12% of the bond to the free atom (0.41 eV in 14 cases, against a mark of 8%), and by 28% in the four with a halogen. On those 14, rev-vdW-DF2 erred by 12% and RPBE by 5%. They take the lowest calculated coverage, which can be below the measured one. In r²SCAN+rVV10, eight changes of a work function, ionisation energy or electron affinity were off by a mean 38% (0.51 eV, against a mark of 25%), and 11 of 12 measured signs were right. The largest error was 87% (2.6 eV), for O on diamond, where the search found a rebuilt layer that the real surface needn't have. No binding energy was checked on a semiconductor. Against nine measured enthalpies of reactions among main-group gases, the bare electronic energies were off by a mean 2% (0.16 eV) in r²SCAN+rVV10, 8% in RPBE, 5% in rev-vdW-DF2 and 2% in HSE06. Against four of tungsten's fluorides, which also lack spin–orbit coupling, r²SCAN+rVV10 overbound by a mean 7% (0.9 eV). Removal energies haven't been checked against measurements, and aren't etch rates. They can jump by several eV between coverages, with how well the hole heals. Of about 1,600 whose remaining atoms another calculation also reached, a fifth were over 10% lower with the rest in its lowest known form. RPBE's removal energies can be far below the others'. In one test each on Si, TiN and HfO₂, relaxing the slabs in RPBE at its own volume raised them by 1, 5 and 19% (up to 0.65 eV), which closed under a fifth of that difference. A second search, twice as hard and from another seed, ended over 0.05 eV a cell above or below the first in 3 of 78 plain overlayers, and in 33 of 76 rebuilt layers. Those 33 differed by a median 3% of the mean reaction energy (0.04 eV), and four by over 10%. On the same structures and one k-point, VASP differed from our DFT code by a mean 0.7% in both 173 reaction energies (0.01 eV) and 100 removal energies (0.03 eV).", "lowest_structure_in_r²SCAN+rVV10": "The added atoms lie on the surface, and break none of its back bonds.", "reaction_energies_eV (negative is downhill)": [{"reaction": "H(surface) + HI(g) → I(surface) + H₂(g)", "mean_from_the_starting_surface": {"r²SCAN+rVV10": 0.5, "RPBE": 0.96, "rev-vdW-DF2": 0.45, "HSE06": 0.91}, "methods_on_its_sign": "they agree"}, {"reaction": "H(surface) + 1/2 I₂(g) → I(surface) + 1/2 H₂(g)", "mean_from_the_starting_surface": {"r²SCAN+rVV10": 0.45, "RPBE": 0.92, "rev-vdW-DF2": 0.44, "HSE06": 0.83}, "methods_on_its_sign": "they agree"}], "taking_off_an_atom": {"about": "The energy to take one atom of the surface into the gas, alone or with ligands from within 5 Å. PET-MAD-S ranked up to 12 unlike atoms that have enough within that reach, mostly with only their own and the nearest others, and DFT relaxed what the easiest of those left behind. That had no further search, so each value is an upper bound on its reaction's energy in this cell. A lone atom was taken from a modified site. Bonds and moves are net changes, since a like atom can drop into the hole. Only these products were tried.", "from_this_surface": [{"leaves_as": "CI(g)", "its_unpaired_electrons_in_r²SCAN+rVV10": 1, "energy_eV": {"r²SCAN+rVV10": 10.17, "RPBE": 8.79, "rev-vdW-DF2": 10.06, "HSE06": 10.21}, "methods_on_the_sign": "they agree", "bonds_cut": {"C–C": 3}, "its_ligands": "It had 1 of its 1 ligand already.", "atoms_tried": 4, "largest_move_of_the_rest_Å": 0.13}], "from_the_starting_surface": [{"leaves_as": "CH(g)", "its_unpaired_electrons_in_r²SCAN+rVV10": 1, "energy_eV": {"r²SCAN+rVV10": 11.48, "RPBE": 10.68, "rev-vdW-DF2": 11.51, "HSE06": 11.79}, "methods_on_the_sign": "they agree", "bonds_cut": {"C–C": 3}, "its_ligands": "It had 1 of its 1 ligand already.", "atoms_tried": 2, "largest_move_of_the_rest_Å": 0.11}]}, "the_modified_layer": {"about": "All in r²SCAN+rVV10, as means over each group. For the surface's own atoms, two numbers are the values before and after the modification. Bonds are judged by distance. A back bond joins two of the starting surface's atoms, other than H and terminal groups, and counts as broken once it's 25% longer or another atom has gone into it. ICOHP (more negative for a stronger covalent bond, and not a bond energy) and the bond order ICOBI come from our DFT code's own, still provisional projection, and compare only between bonds of the same elements. Bader's charges are left out where their basins are in doubt. Löwdin's depend on the projection, and show only trends.", "added_atoms": [{"atoms": "1 I, bonded to 1 C", "height_over_those_Å": 2.35, "Bader_charge_e": -0.17, "Löwdin_charge_e": -0.11, "I–C": {"length_Å": 2.352, "ICOHP_eV": -3.66, "ICOBI": 0.78}}], "lowest_and_highest_added_atom_over_the_starting_top_Å": [1.24, 1.24], "mean_distance_to_the_nearest_like_added_atom_Å": {"I": 10.06}, "the_surface's_atoms": [{"atoms": "1 C, bonded to 1 I of the added atoms", "rise_Å": -0.01, "Bader_charge_e": [0.02, -0.11], "change_of_Löwdin_charge_e": 0.14, "back_bonds_an_atom": {"before": 3.0, "kept": 3.0}, "kept_back_bonds": {"to": "C", "length_Å": [1.532, 1.524], "ICOHP_eV": [-10.78, -11.29], "ICOBI": [0.967, 0.992]}}], "broken_back_bonds_in_the_cell": 0}, "levels_eV": {"about": "The edges are the highest filled and lowest empty levels on the mesh, from the vacuum over the top face. The whole slab's are often states of its untreated back, so the upper half's take only levels with a third or more of their weight above about the starting slab's middle, and can jump by 1 eV or more as a level crosses that share. They are a thin slab's, which may be surface states, and aren't the bulk's ionisation energy or electron affinity.", "edges": {"r²SCAN+rVV10": {"before": {"whole_slab": [-3.81, -0.7], "upper_half": [-3.81, -0.7]}, "after": {"whole_slab": [-4.51, -2.25], "upper_half": [-4.51, -2.25]}}, "HSE06": {"before": {"whole_slab": [-4.24, -0.72], "upper_half": [-4.24, -0.72]}, "after": {"whole_slab": [-4.95, -1.87], "upper_half": [-4.95, -1.87]}}}, "rise_of_the_vacuum_level_over_the_held_atoms'_potential": {"r²SCAN+rVV10": 0.71, "RPBE": 0.69, "rev-vdW-DF2": 0.64, "HSE06": 0.72}}, "other_structures": {"others_that_r²SCAN+rVV10_relaxed_to_within_0.01_to_0.2_eV_a_cell": 0}, "structure": {"about": "Relaxed in r²SCAN+rVV10, in Cartesian Å, and without its 48 deepest atoms.", "cell": [[10.062, 0.0, 0.0], [-5.031, 8.714, 0.0], [0.0, 0.0, 26.0]], "added": ["I 5.03 2.90 10.04"], "others": ["H 5.03 7.26 8.80", "H 1.26 0.73 8.80", "H 8.80 0.73 8.80", "H 6.30 5.11 8.80", "H 7.58 2.90 8.80", "H 3.76 0.70 8.80", "H 2.49 2.90 8.80", "H 6.30 0.70 8.80", "H 3.76 5.11 8.80", "H 0.00 7.26 8.80", "H -1.26 5.08 8.80", "H 1.26 5.08 8.80", "H 0.00 2.91 8.80", "H -2.51 7.26 8.80", "H 2.51 7.26 8.80", "C 3.77 0.72 7.70", "C 2.50 2.90 7.70", "C 3.77 5.09 7.70", "C 6.30 0.72 7.70", "C 6.29 5.09 7.70", "C 7.56 2.90 7.70", "C 5.03 7.26 7.70", "C 8.80 0.73 7.70", "C 1.26 0.73 7.70", "C 1.26 5.08 7.70", "C 0.00 7.26 7.70", "C -1.26 5.08 7.70", "C 2.51 7.26 7.70", "C -2.51 7.26 7.70", "C 0.00 2.91 7.70", "C 5.03 2.90 7.69", "C 5.03 1.45 7.24", "C 3.77 3.63 7.24", "C 6.29 3.63 7.24", "C 3.77 7.99 7.21", "C -3.77 7.99 7.21", "C 0.00 1.45 7.21", "C 5.03 5.81 7.21", "C 7.55 1.45 7.21", "C 2.51 1.45 7.21", "C 0.00 5.81 7.21", "C 2.51 5.81 7.21", "C 1.26 7.99 7.21", "C -2.51 5.81 7.21", "C -1.26 3.63 7.21", "C -1.26 7.99 7.21", "C 1.26 3.63 7.21", "C 5.03 1.46 5.67", "C 3.78 3.63 5.67", "C 6.28 3.63 5.67", "C 2.51 1.45 5.67", "C 5.03 5.81 5.67", "C 7.55 1.45 5.67", "C 3.77 7.99 5.67", "C -3.77 7.99 5.67", "C 0.00 1.45 5.67", "C 0.00 5.81 5.67", "C -1.26 7.99 5.67", "C 1.26 3.63 5.67", "C 2.51 5.81 5.67", "C 1.26 7.99 5.67", "C -2.51 5.81 5.67", "C -1.26 3.63 5.67", "C 3.77 2.18 5.16", "C 6.29 2.18 5.16", "C 5.03 4.36 5.16", "C 0.00 8.71 5.16", "C 2.52 4.36 5.16", "C -2.52 4.36 5.16", "C 0.00 0.00 5.15", "C 3.77 6.54 5.15", "C 2.52 8.71 5.15", "C -3.77 6.54 5.15", "C -1.26 2.18 5.15", "C 1.26 2.18 5.15", "C -2.52 8.71 5.15", "C 1.26 6.53 5.15", "C -1.26 6.53 5.15", "C 0.00 4.36 5.15"]}, "run_times": ["r²SCAN+rVV10 relaxation of the starting surface in our DFT code, with other functionals' single points (128 atoms): 671 s on 16 vCPUs (AMD EPYC 9755).", "r²SCAN+rVV10 relaxations of a gas in our DFT code, with other functionals' single points, 5 runs (2 atoms): 29 to 1,543 s each on 8 vCPUs (AMD EPYC).", "relaxations with the treatment undone, on the learned potential PET-MAD-S (1.6): 163 s on 16 vCPUs (AMD EPYC 9755).", "r²SCAN+rVV10 relaxations of the surfaces that products leave behind, in our DFT code, with other functionals' single points, 2 runs (126 atoms): 3,069 to 3,463 s each on 16 vCPUs (Intel Xeon 6975P-C).", "HSE06 single points in our DFT code, from r²SCAN+rVV10's states, 2 runs (128 atoms): 67 to 73 s each on one H100.", "a look for atoms to remove, on the learned potential PET-MAD-S (1.6), 2 runs: 130 to 163 s each on 16 vCPUs (AMD EPYC 9755).", "basin hopping on the learned potentials PET-MAD-XS and PET-MAD-S (1.6), 2 runs (128 atoms): 2,160 to 2,204 s each on 16 vCPUs (AMD EPYC).", "r²SCAN+rVV10 relaxations of a coverage's candidates in our DFT code, with other functionals' single points (128 atoms): 774 s on 16 vCPUs (Intel Xeon Platinum 8375C).", "relaxations with a learned potential, and not DFT (128 atoms): 1 s on one shared H100."]}